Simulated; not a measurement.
{"formula": "CrSbO4", "space_group": "P2_1/c", "property": "Mössbauer parameters", "of": {"nucleus": "121Sb"}, "method": {"name": "r²SCAN", "program": "dft", "known_error": "In our tests its isomer shifts missed 16 measured ones by 0.5 mm/s on average, and its quadrupole couplings missed 83 measured ones of various elements, three of them Sb's, by 10% in the median."}, "notes": ["The parameters are for atoms at rest. Velocities are for the γ ray of 37.13 keV. They are calculated without the U, on the structure and in the magnetic order that r²SCAN+U gave. The coupling is eQVzz, for the ground level's tabulated quadrupole moment Q of −543 mb (Stone, IAEA, INDC(NDS)-0833, 2021).", "The hyperfine field rests on the calculated magnetic order, leaves out its orbital and dipolar parts, and isn't given as a value. At Sb in Pd₂MnSb it was 15% too large (Phys. Rev. C 13, OSTI 7362589).", "The isomer shift is against InSb, from the density at the nucleus by a straight line that is fitted to the measured shifts of 16 sites. In our tests that line put InSb itself at +0.47 mm/s, and not at zero. How well it ranks similar crystals hasn't been tested.", "Spin–orbit coupling is left out, which can move the gradients at and beside Sb. In our tests it moved some heavy elements' by next to nothing, and Bi's in Bi₂Se₃ by over half.", "The gradients are those of the magnetic state, whose order, uneven filling of the orbitals or slight distortion can give a site a gradient or an asymmetry that the structure's symmetry forbids.", "The remaining notes are on the crystal's structure and ground state.", "In our tests on oxides, the gap in r²SCAN with a U missed measured ones by 0.5 eV on average, and was about as often too wide as too narrow.", "r²SCAN+U can choose the wrong magnetic order, or give one to a crystal that really has none."], "values": {"sites": {"Sb": {"isomer_shift_mm_per_s": 7.94, "quadrupole_coupling_mm_per_s": 5.36, "Vzz_1e21_V_per_m2": -12.2, "asymmetry": 0.18, "Vzz_axis": "towards a neighbouring O", "contact_hyperfine_field_T": null}}}, "structure": {"cell": {"a": 5.512, "b": 4.615, "c": 5.563, "beta": 112.89}, "sites": [["Cr", "2a", 0, 0, 0], ["Sb", "2d", 0.5, 0, 0.5], ["O", "4e", 0.158, 0.1936, 0.3487], ["O", "4e", 0.3467, 0.6976, 0.6551]], "relaxed_in": "r²SCAN+U (U = 1 eV on Cr)", "starting_structure": "a calculated one from the Alexandria database"}, "ground_state": {"method": "r²SCAN+U", "program": "dft", "energy_above_hull_meV_per_atom": 0, "magnetic_order": "antiferromagnetic"}, "notes_on_the_results": {"notes": ["At Sb the calculation gives a contact hyperfine field of zero.", "By Löwdin's projections, Sb's valence shell holds 0.99 s and 1.74 p electrons, of which the p orbital along the axis of Vzz holds 0.59 electrons, and the two across it 0.58 each on average. These counts move charge from anions to cations, so they compare only between sites with like neighbours, and to about 0.03 electron. In our tests an imbalance of under 0.2 electron followed the gradient poorly. In a few test crystals an s electron was worth about −19 mm/s of shift, and a p electron +1."]}, "run_times": {"this_property": ["r²SCAN single point (24 atoms, 32 k-points, spin-polarised): 22 s on 4 vCPUs (Intel Xeon).", "r²SCAN single point (24 atoms, 150 k-points, spin-polarised): 9 s on 16 vCPUs (AMD EPYC).", "r²SCAN single point with electric field gradients (24 atoms, 150 k-points, spin-polarised): 25 s on 16 vCPUs (Intel Xeon).", "r²SCAN single point (24 atoms, 150 k-points, spin-polarised): 61 s on 16 vCPUs (Intel Xeon).", "Together these used 27 vCPU-minutes."]}}